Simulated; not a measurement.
{"formula": "CuScS2", "space_group": "R3m", "property": "band gap", "method": {"name": "HSE06, without phonons or spin–orbit coupling, but for the values that name the coupling", "program": "dft", "known_error": "In our tests on 80 compounds of Cu or Ag, HSE06 missed the measured gap by 0.35 eV on average, and was usually too narrow."}, "notes": ["Coordinates of k are in the reciprocal axes of the conventional cell."], "caution": "The crystal's structure or ground state is in some doubt; see the notes after the results.", "values": {"band_gap_eV": 1.62, "gap_type": "indirect", "valence_top_at": "Γ", "conduction_bottom_at": "zone-boundary point k = (0, 0.5, 1)", "least_direct_gap_eV": 2.64, "least_direct_gap_at": "Γ", "band_gap_with_spin_orbit_eV": 1.62}, "measured": ["Measured on ScCuS2 (P3m1): band gap 2.05 eV (powder, diffuse reflection spectroscopy).", "Measured on ScCuS2 (P3m1): smallest direct gap 2.3 eV (optical absorption)."], "structure": {"cell": {"a": 3.695, "c": 18.802}, "sites": [["Cu", "3a", 0, 0, 0], ["Sc", "3a", 0, 0, 0.1436], ["S", "3a", 0, 0, 0.3897], ["S", "3a", 0, 0, 0.8816]], "relaxed_in": "r²SCAN", "starting_structure": "a calculated one from the Open Quantum Materials Database"}, "ground_state": {"method": "r²SCAN", "program": "dft", "energy_above_hull_meV_per_atom": 32, "band_gap_eV": 0.82, "magnetic_order": "none"}, "notes_on_the_results": {"notes": ["Spin–orbit coupling doesn't change the gap in r²SCAN on this structure, and so is taken not to change HSE06's.", "The remaining notes are on the crystal's structure and ground state.", "The crystal lies 32 meV per atom above another structure of this formula, a measured one (COD 1527295) in space group P3m1."]}, "run_times": {"this_property": ["HSE06 single point with band energies (4 atoms, 256 k-points, bands at 1 k-point): 14 s on 16 vCPUs (Intel Xeon).", "r²SCAN+SOC single point with band energies (4 atoms, 242 k-points, with a search for the band edges over many further k-points): 7 s on 16 vCPUs (AMD EPYC).", "Together these used 5.6 vCPU-minutes.", "Of these, the runs added for a study of the band edges with spin–orbit coupling (methods run: r²SCAN+SOC) used 1.9 vCPU-minutes.", "A calculation may also rest on runs that weren't added for it."]}}